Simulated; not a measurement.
{"material": "P4₂/nmc ZrO₂(101) on P-6m2 WN(0001)", "what": "A dielectric film's permittivity, and the inverse capacitance of its ideal interface, calculated in r²SCAN+rVV10", "check_against_measurements": "The interface capacitance from this method failed its check against measurements, so it is only an ideal, abrupt interface's and shouldn't be taken for a real device's. On six measured capacitors it did worse than guessing, being about 60 m²/F too low for two of amorphous Al₂O₃, for which sapphire stood in, and from 7 too low to 9 too high for the others. The permittivities were far better than guessing, but also missed the bars that were set beforehand: the static one through a few crystals with soft modes, and the electronic one narrowly.", "cell": {"method": "Both lattices are from r²SCAN+rVV10 in VASP, and the electrode is strained to fit the film. This is the pair's smallest fit, whose faces needn't be those that would grow. The learned potential PET-MAD, with D3's dispersion, relaxed 32 placings and chose the endings and how the two lie. r²SCAN+rVV10 in our DFT code then relaxed the stack to 0.01 eV/Å, within any symmetry that it nearly had, and with the electrode's last 3 Å held where that potential left it. The DFT runs have no spin. It wasn't searched for unstable modes, and nothing tests whether the two would react.", "film": {"bulk_lattice_lengths_A": [3.596, 3.596, 5.201], "atoms": 96, "thickness_between_outer_atoms_A": 22.8, "plane_at_the_interface_before_relaxing": "4 O"}, "electrode": {"bulk_lattice_lengths_A": [2.845, 2.845, 2.888], "atoms": 56, "thickness_between_outer_atoms_A": 10.2, "plane_at_the_interface_before_relaxing": "7 W", "strain_in_the_plane": "−3.0% and −4.5%"}, "shortest_distance_across": "2.09 Å, from the electrode's W to the film's O"}, "definitions": "The permittivity is along the film's normal. For a film of thickness t, 1/C per area is t/(ε ε₀) plus this one interface's inverse capacitance, and a capacitor's other interface adds its own. t counts from where the film would begin if all its atoms had the density of its middle, and each Å by which that plane is moved into the film adds 11.29/ε m²/F. A negative value only means that the film acts thinner than t. The added oxide thickness is the same quantity in Å of SiO₂. The electrode's imperfect screening is included. A small part of that, the Fermi level's rise within its bands, was worked out from its levels outside the program. Here t counts from 1.20 Å above the electrode's highest atom. Our DFT code's own output counts t from the input's dielectric_boundary, midway between the two sides, and lacks that small part, so it prints another value.", "with_relaxed_ions": {"method": "r²SCAN+rVV10, on 4×4 k-points with 0.15 eV of Gaussian smearing. A charged sheet over the film draws in 3×10¹² electrons per cm², and the values come from a straight line through the potential's change in the film. The ions relax in its field, at 0 K, with the film free along its normal and in shear but clamped in its plane. Constant forces cancel those that the first relaxation left.", "program": "Our DFT code (PAW, 500 eV)", "known_error": "The permittivity was a median of 4% from measurements at room temperature, on 39 crystals, but four of the five measured above 30 came out 18 to 110% too high. The inverse capacitance failed its check, and in trials on about 40 stacks a thicker film, a tighter relaxation or an electrode's finer k-mesh moved it by up to 0.8 m²/F, but for one that then fell into another structure.", "warnings": ["Some of these results are doubtful; see the notes after them."], "why_null": "The film is too thin or uneven for one permittivity, which varies by 4% in its middle.", "errors_from_the_lines_bend_and_any_leak_alone": {"permittivity": 2.0, "inverse_capacitance_m2_per_F": 0.1}, "static_permittivity": null, "inverse_interface_capacitance_m2_per_F": -0.2, "added_oxide_thickness_A": -0.1, "notes_on_the_results": {"warnings": ["The gate stack's results may be inaccurate because the permittivity varies by 4.2% near the middle of the film. Use a thicker film of one material.", "So high a permittivity rests on a soft mode, and is very sensitive to the lattice and the temperature."]}}, "with_frozen_ions": {"method": "r²SCAN+rVV10, on 4×4 k-points with 0.15 eV of Gaussian smearing. A charged sheet over the film draws in 3×10¹² electrons per cm², and the values come from a straight line through the potential's change in the film. The ions are frozen.", "program": "Our DFT code (PAW, 500 eV)", "known_error": "The permittivity was 5% too high on average, against 36 measured crystals. This inverse capacitance wasn't compared with measurements. A k-mesh twice as fine moved it by up to 0.3 m²/F on ten electrodes. VASP repeated it within 0.5 on five of the six stacks that had a value in both codes.", "errors_from_the_lines_bend_and_any_leak_alone": {"permittivity": 0.01, "inverse_capacitance_m2_per_F": 0.07}, "electronic_permittivity": 5.12, "inverse_interface_capacitance_m2_per_F": -1.3, "added_oxide_thickness_A": -0.5}, "bulk_crystal": {"method": "The dielectric response of the film's bulk crystal in r²SCAN+rVV10, along the film's normal, at 0 K and in a fixed cell", "program": "our DFT code", "known_error": "Against measurements, the electronic value was 5% too high on average (41 crystals). The static one was a median of 5% off (43), but up to 60% too high where a mode is soft, and over three times too high in rutile.", "warnings": ["Some of these results are doubtful; see the notes after them."], "pressure_at_this_lattice_GPa": -0.3, "static_permittivity": 49.9, "electronic_permittivity": 5.11, "notes_on_the_results": {"warnings": ["The static dielectric tensor may be off by 0.1% because a polar mode is soft. Rerun with .accuracy('high') and without any SCF tolerance, then compare the two tensors."]}}, "structure": {"about": "As relaxed above. The first 96 atoms are the film's.", "cell_in_the_plane_A": [[-7.192, 0.0], [-3.596, -6.323]], "symbols": "O O Zr Zr O O O O Zr Zr O O O O Zr Zr O O O O Zr Zr O O O O Zr Zr O O O O Zr Zr O O O O Zr Zr O O O O Zr Zr O O O O Zr Zr O O O O Zr Zr O O O O Zr Zr O O O O Zr Zr O O O O Zr Zr O O O O Zr Zr O O O O Zr Zr O O O O Zr Zr O O N W N W N W N W N W N W N W N W N W N W N W N W N W N W N W N W N W N W N W N W N W N W N W N W N W N W N W N W", "positions_A": "-5.45 -2.65 40.38; -7.20 -6.14 40.17; -7.17 -3.84 39.44; -5.41 -0.77 39.56; -5.39 -4.72 38.87; -7.22 -1.96 38.62; -5.42 -0.55 37.47; -7.19 -4.09 37.22; -7.20 -1.79 36.57; -5.39 -4.99 36.62; -5.40 -2.67 35.99; -7.21 -6.22 35.72; -5.41 -4.79 34.53; -7.20 -2.04 34.23; -7.20 -6.06 33.64; -5.40 -2.92 33.66; -5.40 -0.59 33.05; -7.20 -4.18 32.76; -5.41 -2.74 31.58; -7.20 -6.32 31.28; -7.20 -4.02 30.69; -5.41 -0.86 30.70; -5.40 -4.87 30.10; -7.20 -2.14 29.81; -5.41 -0.69 28.63; -7.20 -4.28 28.33; -7.20 -1.97 27.75; -5.41 -5.14 27.74; -5.41 -2.83 27.15; -7.21 -0.10 26.85; -5.41 -4.97 25.67; -7.20 -2.23 25.36; -7.20 -6.25 24.80; -5.41 -3.09 24.78; -5.39 -0.78 24.18; -7.21 -4.39 23.90; -5.45 -2.92 22.72; -7.21 -0.23 22.44; -7.19 -4.24 21.81; -5.39 -1.04 21.81; -5.35 -5.07 21.25; -7.20 -2.31 20.92; -5.26 -0.85 19.68; -7.19 -4.64 19.56; -7.15 -2.12 18.90; -5.37 -5.24 18.80; -5.40 -2.96 18.31; -0.25 -0.27 18.17; -1.85 -2.65 40.38; -3.61 -6.14 40.17; -3.57 -3.84 39.44; -1.81 -0.77 39.56; -8.99 -4.72 38.87; -3.63 -1.96 38.62; -1.82 -0.55 37.47; -3.60 -4.09 37.22; -3.60 -1.79 36.57; -8.99 -4.99 36.62; -1.81 -2.67 35.99; -3.61 -6.22 35.72; -9.00 -4.79 34.53; -3.61 -2.04 34.23; -3.61 -6.06 33.64; -1.81 -2.92 33.66; -1.81 -0.59 33.05; -3.61 -4.18 32.76; -1.81 -2.74 31.58; -3.61 -6.32 31.29; -3.61 -4.02 30.69; -1.81 -0.86 30.70; -9.00 -4.87 30.11; -3.61 -2.14 29.81; -1.81 -0.69 28.63; -3.61 -4.28 28.33; -3.61 -1.98 27.74; -9.00 -5.14 27.74; -1.81 -2.83 27.15; -3.61 -0.10 26.86; -9.00 -4.97 25.68; -3.61 -2.24 25.38; -3.61 -6.28 24.78; -1.81 -3.09 24.78; -1.82 -0.79 24.19; -3.61 -4.38 23.92; -1.79 -2.92 22.71; -3.60 -0.17 22.39; -3.60 -4.22 21.88; -1.82 -1.04 21.82; -9.04 -5.09 21.28; -3.65 -2.37 20.99; -2.05 -0.88 19.73; -3.58 -4.35 19.37; -3.53 -2.19 18.91; -9.01 -5.29 18.78; -8.81 -3.16 18.33; -3.53 -0.19 17.53; -2.04 -0.40 6.00; -3.05 -1.61 7.18; -2.03 -0.41 8.70; -3.06 -1.61 10.12; -2.03 -0.41 11.60; -3.06 -1.62 13.05; -2.01 -0.39 14.47; -3.07 -1.54 15.93; -5.12 -4.01 6.00; -6.14 -5.22 7.18; -5.11 -4.02 8.70; -6.13 -5.23 10.13; -5.11 -4.00 11.61; -6.14 -5.21 13.06; -5.16 -3.98 14.54; -6.18 -5.25 15.98; -10.26 -5.82 6.00; -0.49 -0.70 7.18; -10.25 -5.83 8.70; -0.49 -0.69 10.13; -10.28 -5.82 11.61; -0.47 -0.76 13.10; -10.26 -5.87 14.53; -0.41 -0.63 16.12; -2.55 -3.11 6.00; -3.57 -4.32 7.18; -2.54 -3.12 8.70; -3.57 -4.32 10.12; -2.54 -3.12 11.61; -3.57 -4.31 13.08; -2.50 -3.08 14.55; -3.56 -4.31 15.90; -7.69 -4.91 6.00; -8.70 -6.12 7.18; -7.68 -4.92 8.70; -8.71 -6.13 10.13; -7.69 -4.91 11.58; -8.72 -6.12 13.06; -7.70 -4.90 14.48; -8.66 -6.14 15.99; -7.17 -2.20 6.00; -8.19 -3.41 7.18; -7.17 -2.21 8.70; -8.20 -3.42 10.13; -7.17 -2.20 11.54; -8.15 -3.37 13.14; -7.17 -2.22 14.74; -8.30 -3.35 16.20; -4.60 -1.30 6.00; -5.62 -2.51 7.18; -4.60 -1.31 8.70; -5.62 -2.52 10.13; -4.61 -1.31 11.58; -5.69 -2.49 13.14; -4.62 -1.32 14.48; -5.61 -2.63 16.19"}, "run_times": ["structure search with the learned potential PET-MAD and D3 (152 atoms): 351 s on 16 vCPUs (AMD EPYC).", "r²SCAN+rVV10 relaxation of the stack in our DFT code (152 atoms): 525 s on 32 vCPUs (AMD EPYC).", "r²SCAN+rVV10 gating of the stack with frozen ions in our DFT code (152 atoms): 891 s on 16 vCPUs (AMD EPYC).", "r²SCAN+rVV10 gating of the stack with relaxed ions in our DFT code (152 atoms): 4,381 s on 32 vCPUs (AMD EPYC).", "r²SCAN+rVV10 dielectric response of the bulk crystal in our DFT code (6 atoms): 16 s on 16 vCPUs (AMD EPYC)."]}